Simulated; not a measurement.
{"formula": "Tl2NpCl4F2", "space_group": "C2/m", "property": "effective masses", "method": {"name": "r²SCAN+rVV10 without spin–orbit coupling or phonons, as the bare bands' conductivity masses, averaged over each edge's carriers at 300 K", "program": "The DFT code and BoltzTraP2 26.3.1", "known_error": "We have no test on magnets or on crystals of molecules or on bands as narrow as its electrons' and holes', whose masses depend strongly on the functional, and whose real carriers often hop as small polarons."}, "notes": ["A carrier's mass is the harmonic mean over directions.", "The distance to the next band is the least at one k-point, among the states within 0.1 eV of the edge.", "A density-of-states mass is that of one band with both spins which would hold as many carriers.", "The moments are held in their order, which a real crystal may have lost at 300 K. Another order, even of nearly the same energy, can halve or double a heavy mass.", "Values are capped at 50 mₑ. A heavier mass is only rough, and the interpolation's noise can make it far too light.", "In reality an actinide's 5f bands are much changed by spin–orbit coupling and by correlation, which are left out, so the figures for any edge that is made of them are only a rough guide.", "Coordinates of k are in the reciprocal axes of the conventional cell.", "The remaining notes are on the crystal's structure and ground state.", "A partly filled 5f shell has several states in r²SCAN, and a calculation can end in one that is up to 0.1 eV per atom above the lowest, with another gap and another ranking of the magnetic orders.", "The ground state's moments on neptunium are the spins alone, without the orbital moments that spin–orbit coupling brings. The real moments on neptunium, and their order, may be quite different, or they may vanish.", "r²SCAN puts the filled 5f levels of neptunium too high and the empty ones too low, so the real gap may be much wider than r²SCAN's, as it was by 1.5 to 2 eV in our tests of three dioxides.", "With spin–orbit coupling a gap in r²SCAN+rVV10 is usually too narrow, so it needn't be nearer the real one than the gap without.", "r²SCAN+rVV10 can choose the wrong magnetic order, or give one to a crystal that really has none."], "caution": "Some of these results are doubtful; see the notes after them.", "values": {"electron_mass_mₑ": 13, "electron_masses_by_direction_mₑ": {"along b": 4.8, "at 16° from [10−1]": "over 50", "at 22° from [101]": "over 50"}, "electron_density_of_states_mass_mₑ": 11, "effective_density_of_conduction_states_at_300_K_per_cm3": 9.6e+20, "conduction_bottom_at": "zone-boundary point k = (0.5, 0.5, −0.5)", "distance_to_the_next_conduction_band_of_its_spin_eV": 0.0, "distance_to_the_conduction_bottom_of_the_other_spin_eV": 0.38, "hole_mass_mₑ": 32, "hole_masses_by_direction_mₑ": {"at 2° from c": 18, "along b": 33, "at 2° from the normal to the bc plane": "over 50"}, "hole_density_of_states_mass_mₑ": 12, "effective_density_of_valence_states_at_300_K_per_cm3": 1.1e+21, "valence_top_at": "zone-boundary point k = (0.5, 0.5, −0.5)", "distance_to_the_next_valence_band_of_its_spin_eV": 0.0, "distance_to_the_valence_top_of_the_other_spin_eV": 0.96}, "structure": {"cell": {"a": 11.213, "b": 7.406, "c": 5.5, "beta": 99.08}, "sites": [["Tl", "4i", 0.3343, 0, 0.685], ["Np", "2a", 0, 0, 0], ["Cl", "8j", 0.1098, 0.2578, 0.7862], ["F", "4i", 0.1441, 0, 0.2915]], "relaxed_in": "r²SCAN+rVV10", "starting_structure": "a calculated one from the Alexandria database"}, "ground_state": {"method": "r²SCAN+rVV10", "program": "dft", "energy_above_hull_meV_per_atom": 30, "magnetic_order": "ferromagnetic", "kind_of_order_is_decided_in_this_method": false}, "notes_on_the_results": {"notes": ["Electrons, whose edge lies at the zone-boundary point k = (0.5, 0.5, −0.5): 4.82 mₑ along b, 82 at 16° from [10−1] and 140 at 22° from [101], with a harmonic mean of 13.2. Their density-of-states mass, that of one band with both spins which would hold as many carriers as all their valleys do, is 11.4 mₑ. At the edge's own wavevector, the next band of its spin lies 0.11 eV higher. Among the states within 0.1 eV of the edge, that vertical distance falls to zero. The other spin's edge lies about 0.38 eV higher.", "Holes, whose edge lies at the zone-boundary point k = (0.5, 0.5, −0.5): 17.6 mₑ at 2° from c, 33.3 along b and 120 at 2° from the normal to the bc plane, with a harmonic mean of 31.6. Their density-of-states mass, that of one band with both spins which would hold as many carriers as all their valleys do, is 12.3 mₑ. At the edge's own wavevector, the next band of its spin lies 0.07 eV lower. Among the states within 0.1 eV of the edge, that vertical distance falls to zero. The other spin's edge lies about 0.96 eV lower.", "The gap of these bands, 1.79 eV, is well under HSE06's, 3.54, so their edges may be other states than the real ones, or have other shapes.", "The remaining notes are on the crystal's structure and ground state.", "The magnetic order is undecided, since the lowest states are too close to rank with confidence.", "The gap depends on the order: in r²SCAN+rVV10 and on the same k-points, another state, with opposed spins and no net moment, has a gap that is 0.08 eV wider."]}, "run_times": {"this_property": ["r²SCAN+rVV10 single point with band energies, 4 runs (9 atoms, 256 k-points, spin-polarised): from 99 s to 2.5 min (both of those: bands at 320 k-points) on 16 vCPUs (Intel Xeon), summing to 8.3 min.", "BoltzTraP2, band interpolation and Boltzmann transport (9 atoms, 8 bands, 269 irreducible k-points): 6 s on 4 vCPUs (Intel Xeon).", "Together these used 2.2 vCPU-hours."]}}